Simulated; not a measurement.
{"material": "amorphous Si₅₉Ge₂₄Al₁₇ oxide", "nominal_atomic_percent": {"Al": 5.83, "Ge": 8.23, "O": 65.69, "Si": 20.24}, "how_its_cells_were_made": "The learned potential PET-MAD-S 1.6 cooled 6 melts of about 99 atoms (starting temperature 3800 to 4400 K) at 84 to 96 K/ps, with its pressure corrected to DFT's, to 45% of their starting temperature, and then to 300 K in a few ps. VASP, in r²SCAN+rVV10 without spin, then relaxed each glass's atoms and volume at 0 K. Springs kept the hot anions from pairing. So fast a quench leaves more disorder than a real glass has, and the composition may really crystallise or unmix.", "cell": "Number 5 of 6. One cell's values scatter about the glass's.", "atoms_in_the_cell": {"Al": 6, "Ge": 8, "O": 65, "Si": 20}, "structure": {"method": "A learned potential's quench, last relaxed in r²SCAN+rVV10 by our DFT code.", "cubic_cell_side_angstrom": 11.211, "positions_angstrom": {"Al": [[6.13, 9.03, 3.31], [3.17, 0.73, 0.8], [1.67, 9.18, 8.14], [10.65, 5.38, 9.2], [1.87, 3.1, 0.35], [6.07, 6.19, 10.83]], "Ge": [[4.33, 5.83, 5.95], [10.48, 1.63, 1.02], [10.37, 9.18, 7.38], [7.73, 2.4, 1.44], [3.61, 2.39, 9.12], [11.17, 0.47, 3.8], [5.35, 8.8, 6.17], [3.44, 9.61, 2.97]], "O": [[0.71, 9.03, 6.66], [0.01, 9.08, 9.07], [4.86, 5.7, 0.81], [3.37, 0.5, 5.97], [7.44, 2.57, 9.05], [2.38, 10.37, 1.48], [10.3, 4.33, 4.15], [4.8, 9.97, 7.29], [0.16, 2.98, 0.4], [1.53, 3.8, 3.44], [0.98, 4.08, 6.01], [1.06, 6.19, 4.31], [0.9, 5.23, 8.38], [9.43, 1.92, 7.37], [8.81, 8.64, 1.9], [4.78, 0.25, 0.63], [9.14, 6.16, 2.75], [5.57, 4.66, 5.73], [5.13, 6.96, 9.57], [10.58, 6.75, 10.21], [7.64, 6.3, 6.01], [4.79, 9.09, 4.49], [2.36, 10.76, 8.2], [2.72, 1.79, 10.58], [7.12, 1.76, 2.93], [9.11, 8.05, 4.58], [2.93, 7.22, 11.06], [2.56, 2.14, 1.76], [4.45, 1.09, 8.34], [9.33, 10.55, 7.28], [4.42, 9.29, 10.49], [3.14, 5.21, 7.0], [2.32, 8.39, 3.43], [0.13, 10.17, 2.89], [1.53, 1.17, 3.95], [4.88, 9.17, 1.95], [6.88, 9.84, 0.43], [10.75, 0.42, 5.46], [4.89, 3.44, 9.58], [8.77, 3.74, 1.91], [10.29, 1.57, 2.78], [0.27, 0.24, 0.55], [6.98, 4.88, 10.18], [3.82, 0.05, 3.38], [0.35, 8.81, 0.5], [7.7, 4.41, 4.2], [2.53, 6.11, 2.11], [2.85, 8.09, 8.65], [7.09, 8.89, 6.07], [2.32, 3.02, 8.14], [9.54, 4.19, 8.77], [5.75, 0.95, 4.99], [8.85, 1.42, 0.49], [7.25, 7.27, 0.28], [9.15, 8.97, 10.58], [6.43, 2.69, 0.35], [3.72, 2.46, 4.18], [6.92, 7.53, 3.32], [8.25, 0.85, 5.23], [3.71, 6.31, 4.4], [4.91, 7.25, 6.74], [9.3, 7.83, 7.21], [7.81, 3.81, 6.77], [7.09, 10.43, 3.47], [2.54, 4.6, 0.02]], "Si": [[8.57, 3.14, 8.03], [5.27, 9.95, 0.44], [2.4, 6.74, 3.56], [8.51, 7.59, 3.12], [8.26, 7.76, 5.95], [8.0, 8.63, 0.47], [6.46, 3.39, 10.07], [0.63, 4.63, 4.52], [7.1, 0.67, 4.11], [9.4, 0.68, 6.34], [3.71, 11.16, 7.46], [0.7, 10.12, 1.37], [2.32, 2.43, 3.37], [3.28, 5.87, 0.69], [8.98, 4.64, 3.25], [7.18, 4.79, 5.68], [3.85, 7.85, 9.86], [1.82, 4.39, 7.39], [10.63, 8.33, 10.45], [4.19, 0.98, 4.69]]}}, "density": {"method": "The volume that VASP's r²SCAN+rVV10 gave after the learned potential's quench.", "known_error": "It was 4% from the measured density (root mean square) in 45 oxide glasses and dense films.", "g_per_cm3": 2.76}, "thermal_conductivity": {"method": "Calculated by the harmonic theory of Allen and Feldman, in r²SCAN+rVV10 without spin, by our plane-wave PAW DFT code. That relaxed the cell's atoms again at its volume, to 0.003 eV/Å, and found its force constants by perturbation theory, at 500 eV and Γ. They were interpolated to 4×4×4 wavevectors, with the long-ranged forces of the Born charges. A mode's diffusivity sums its couplings to the others by the heat flux, and we gave that sum's delta function a Gaussian's standard deviation of 1.4 meV, which is four spacings of the lower half of the modes. The modes have Bose–Einstein statistics, and the structure is frozen at every temperature. Anharmonicity, the long free paths of sound waves, any electrons' heat and a film's interfaces are left out.", "known_error": "It usually reads low, and it failed its check on films. For about 55 bulk oxide glasses at room temperature, it gave a median 0.8 of the measured value, and 0.65 to 1.1 for eight in ten. About a quarter of those were measured as diffusivities, which we multiplied by our own heat capacities. For 19 oxide and nitride films the median was 0.8 too, but that range was 0.5 to 1.6, and it predicted the changes between one laboratory's films no better than assuming none. In–Zn and In–Ga–Zn oxides read 0.45 to 0.75, and no oxide of Hf or Zr could be checked. Other temperatures are nearly unchecked, and the cold values can be much lower still, as Si₃N₄'s was at 100 K.", "at_300_k_w_per_m_k": 0.795, "along_x_y_and_z_at_300_k_w_per_m_k": [0.908, 0.729, 0.748], "by_temperature_w_per_m_k": {"100 K": 0.432, "150 K": 0.578, "200 K": 0.675, "250 K": 0.744, "300 K": 0.795, "400 K": 0.867, "500 K": 0.912, "600 K": 0.942}}, "dielectric_response": {"method": "Perturbation theory in r²SCAN+rVV10 by our DFT code, on a shifted 2×2×2 mesh, with the ions' part from the harmonic modes at Γ. One soft mode can dominate that part in a cell.", "known_error": "These weren't themselves checked against measurements. In 356 oxide cells both constants were a median 2% above those of a method in VASP, whose static constant erred by about 25% against measured oxides. That one was 1.6 to 1.8 times too high for five of nine films with much La or Zr, and only 0.4 to 0.6 of the four highest measured constants, those of Nb₂O₅, SrTa₂O₆, LaLuO₃ and a bismuth borate.", "electronic_dielectric_constant": 2.37, "static_dielectric_constant": 5.16, "mean_born_charges_e": {"Al": 2.61, "Ge": 3.22, "O": -1.64, "Si": 3.25}}, "run_times": ["r²SCAN+rVV10 relaxation, perturbation theory with a field and Allen–Feldman sums in our DFT code (99 atoms): 464 s on 16 vCPUs (AMD EPYC)."]}